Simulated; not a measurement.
{"formula": "Ag2V3SeS6", "space_group": "Amm2", "property": "phonon-limited electrical resistivity", "method": {"name": "An attempt at harmonic phonons and their coupling to the electrons by linear response in r²SCAN, without spin–orbit coupling, and then at the Boltzmann equation, whose result our own script scales to the converged plasma energy", "program": "dft", "known_error": "In our tests it gave 0.35 to 1.6 times the measured resistivities of 37 compounds, and typically 0.85 times."}, "caution": "Some of these results are doubtful; see the notes after them.", "values": {"resistivity_300K_microohm_cm": null}, "structure": {"cell": {"a": 7.806, "b": 9.693, "c": 5.603}, "sites": [["Ag", "4d", 0, 0.164, 0], ["V", "2b", 0.5, 0, 0.103], ["V", "4e", 0.5, 0.1714, 0.6058], ["Se", "2a", 0, 0, 0.4332], ["S", "4c", 0.3205, 0, 0.4378], ["S", "8f", 0.3137, 0.166, 0.9388]], "relaxed_in": "r²SCAN", "starting_structure": "a calculated one, made by putting other elements into a structure from the Materials Project or the Crystallography Open Database and relaxing it with the learned potential PET-OMat"}, "ground_state": {"method": "r²SCAN", "program": "dft", "energy_above_hull_meV_per_atom": 4, "magnetic_order": "antiferromagnetic"}, "notes_on_the_results": {"notes": ["No value is given. The ground state has moments, which a run in PBEsol didn't keep, and this calculation is of the crystal without them.", "The run for the linear response has 8.6 times as many states at the Fermi level as the ground state's, so its coupling could be that of another state. Relaxed again, its volume is 2.3% smaller. The run's numbers follow all the same. They may be far off.", "The DFT code relaxed the crystal again in r²SCAN, where its volume is 2.3% smaller. Linear response gave its harmonic phonons and their coupling to the electrons, on a mesh that stands for a supercell 11 Å wide. The electrons' smearing of 0.4 eV, with which the phonons were calculated, can hide a weak charge-density wave. For the sums over the Fermi surface, the phonons and their coupling were interpolated onto a much denser mesh.", "By the Boltzmann equation, phonons give a perfect crystal 198 μΩ cm at 300 K, as the inverse of its mean conductivity. It is 257 along a, 179 along b and 177 along c.", "Carriers, in r²SCAN: a plasma energy of 1.75 eV, 0.41 states per eV per atom at the Fermi level, and a root mean square speed of 0.22 × 10⁶ m/s. The plasma energy is a root mean square over directions. It is 1.44 along a, 1.87 along b and 1.89 along c.", "Scattering: λ = 0.52, and λ_tr = 0.57 with each collision counted by how much it turns the current. Half of λ_tr comes from phonons under 22.5 meV. The lifetime, by Drude's formula, is 8.08 fs.", "In μΩ cm, the resistivity is 1207 λ_tr over the square of the plasma energy in eV, times 0.92 for how fully 300 K excites the phonons, and times 0.95 for the rest: the current favours the states that scatter least, and the bands change within kT of the Fermi level. With only the temperature and the phonons' excitation changed, as in Ziman's formula, it rises by 0.382% per K at 300 K, and falls to 28.9 μΩ cm at 77 K, where that formula errs high. Half of the resistivity at 77 K comes from phonons under 5.2 meV.", "The mean free path, weighted by the current, is 2.11 nm. That is so short that a real crystal's resistivity would begin to saturate, below this value. A square wire 8 nm wide along c, the best of three directions at right angles, would have 207 μΩ cm, if its walls scatter every electron diffusely. Wires in other directions may differ: in our two tests on cubic metals, they gave up to 7% more in NiAl, and about twice as much in ReO₃.", "By Drude's formula, the resistivity is scaled from the plasma energy on the Fermi surface's mesh to the converged one. The mean free path isn't scaled, and its change with the mesh isn't given. With an eighth of the points on the mesh for the Fermi surface, the resistivity comes out 2% lower, and changes by up to 4% along single directions, and the wire's differs by 1%. The density of states on the mesh for the Fermi surface is 4% below the converged one, so λ is probably about as much too low. The figure that is given for the states at the Fermi level is the converged one, and not the mesh's. The phonons' own mesh wasn't refined. At q = (0, 0.5, 0.5), q = (0.5, 0, 0) and q = (0.5, 1, 0) in the reciprocal axes of the cell that is given, where a distortion would double the primitive cell, the phonons are merely interpolated, so an instability there could be missed.", "The remaining notes are on the crystal's structure and ground state.", "The crystal's relaxation began in space group P-62m with 12 atoms in the primitive cell, and didn't keep that symmetry.", "DFT often gives a metal weak moments that the real one lacks, so this one's may not be real.", "Against the structure on which the magnetic orders were first compared, the lowest one's relaxation strains the crystal by up to 1.5% and shifts atoms by up to 0.29 Å.", "The ground state's bands, in r²SCAN, touch or overlap only slightly, and that functional can close a real gap."]}, "run_times": {"this_property": ["r²SCAN single point, 2 runs (12 atoms): 17 s (48 k-points) and 29 s (420 k-points) on 4 vCPUs (Intel Xeon).", "r²SCAN relaxation (12 atoms, 180 k-points, 7 steps): 29 s on 16 vCPUs (Intel Xeon).", "r²SCAN DFPT electron–phonon coupling with its ground state, Boltzmann resistivity and Eliashberg equations (12 atoms, 216 k-points, 8-point q-mesh, 4,096-point fine k- and q-mesh): 63 min on 60 vCPUs (Intel Xeon).", "Together these used 63 vCPU-hours."]}}